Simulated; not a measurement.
{"formula": "Mg2GaPN4", "space_group": "Pmn2_1", "property": "doping limits", "method": {"name": "r²SCAN supercells of the charged native defects, at one k-point, corrected for their size, and set against HSE06's band edges", "program": "VASP 6.6.1, with our DFT code for the band edges and the permittivity, and pydefect 0.10.1 for the correction", "known_error": "Where two crystals' limits differed by 0.75 eV or more, the one with the lower value had reached the higher measured carrier density in 26 of 26 p-type pairs, mostly against three oxides, and 36 of 47 n-type ones, and in wide gaps the limits can be too hopeful by 0.7 eV or more."}, "notes": ["The limits are from vacancies of Mg, Ga, P and N; the vacancy of a whole PN₄ ion; interstitial Mg, Ga, P and N; the antisites N on Mg, N on Ga, Mg on N, Ga on N, Ga on Mg, P on Mg, P on Ga, Mg on Ga, Mg on P and Ga on P. Net charges are in brackets, with any spin. With its electrons paired, each is taken at its usual charges, or, if it has none, at growing charges of both signs, up to one that is too great for it, and beyond 4 only as far as its ions' full charges lead. Unpaired electrons are tried where one of those states has a level for them. A listed state needn't be the defect's stable one anywhere in the gap, and at a high charge may include carriers that the host traps beside it. No molecular ion was calculated as an interstitial. The supercell has 64 atoms, and its images lie 9.8 Å apart. There, at one mean-value k-point, away from Γ, VASP relaxed 169 defect structures with PBEsol, and then, with r²SCAN, each defect's best at each charge that it held. A relaxation stops, often at its first step in the second functional, once it is predicted to gain under 4 meV more in the first or 8 meV in the second, and that gain is counted. One that runs out of steps may have up to 50 meV left. The size correction (after Kumagai and Oba) uses a static permittivity of 7.3 to 9.7 by axis.", "A limit is the Fermi level at which the first of these native defects costs nothing, and says nothing of whether a dopant dissolves or is shallow.", "The remaining notes are on the crystal's structure and ground state.", "The gap in r²SCAN is typically 20 to 30% too narrow, by our tests."], "caution": "Some of these results are doubtful; see the notes after them.", "values": {"host_band_gap_eV": 4.05, "p_type_limit_above_valence_band_eV": 1.3, "n_type_limit_below_conduction_band_eV": 1.42, "growth_for_these_limits": "the best for each doping"}, "structure": {"cell": {"a": 6.144, "b": 5.633, "c": 5.075}, "sites": [["Mg", "4b", 0.2479, 0.171, 0], ["Ga", "2a", 0, 0.3542, 0.4933], ["P", "2a", 0, 0.6644, 0.9904], ["N", "2a", 0, 0.3924, 0.1112], ["N", "2a", 0, 0.6553, 0.667], ["N", "4b", 0.2226, 0.8126, 0.089]], "relaxed_in": "r²SCAN", "starting_structure": "a calculated one from the Alexandria database"}, "ground_state": {"method": "r²SCAN", "program": "our DFT code", "energy_above_hull_meV_per_atom": 34, "magnetic_order": "none"}, "notes_on_the_results": {"notes": ["Aligned by the mean electrostatic potential, HSE06's valence-band top lies 0.68 eV below r²SCAN's, and its conduction-band bottom 0.24 eV above r²SCAN's, whose gap is 3.13 eV with the supercell's settings. The chemical potentials are bounded by the crystal's competing phases, calculated in our DFT code with r²SCAN at 0 K, and by N₂ at 1000 K and 1 bar, with free energies from CODATA and the NIST-JANAF tables. Any lower form of its own formula is ignored. These energies put the crystal 34 meV per atom above its competing phases of other formulas, so it is taken as level with them, which narrows the chemical potentials' range or fixes them.", "p-type limit: 1.30 eV, counted from the valence-band top into the gap. With the Fermi level there, Ga on Mg (+) costs nothing. This is with chemical potentials, counted from the elements at 0 K, of −0.85 eV for Mg, −0.28 eV for Ga, −1.96 eV for P and −1.03 eV for N, in equilibrium with N₂ gas at 1000 K and 1 bar, solid GaN from the Materials Project, solid Mg₂PN₃ from the Materials Project and solid Mg₃N₂ from the Materials Project.", "In that growth, with the Fermi level at the valence-band top, the formation energies, in the order in which the donors would pin it, are −1.30 eV for Ga on Mg (+), −0.80 eV for P on Ga (2+), −0.63 eV for the N vacancy (3+), −0.41 eV for P on Mg (3+), −0.18 eV for the N vacancy (2+, spin 1/2), 0.19 eV for interstitial Mg (2+), 0.51 eV for Mg on N (3+), 0.72 eV for Mg on N (4+, spin 1/2), 0.79 eV for Ga on N (4+), 0.20 eV for the N vacancy (+), 1.51 eV for Mg on N (5+), 2.58 eV for the PN₄ vacancy (6+, spin 1/2), 1.39 eV for Ga on N (3+, spin 1/2), 2.56 eV for interstitial P (5+), 1.65 eV for interstitial Ga (3+), 3.86 eV for the PN₄ vacancy (7+), 1.63 eV for Mg on N (2+, spin 1/2), 2.93 eV for interstitial N (3+), 2.16 eV for Ga on N (2+), 2.25 eV for P on Mg (2+, spin 1/2), 2.50 eV for interstitial Ga (2+, spin 1/2), 2.51 eV for interstitial N (2+, spin 1/2), 1.76 eV for P on Ga (+, spin 1/2), 5.82 eV for N on Ga (3+, spin 1/2), 5.94 eV for N on Mg (3+), 5.90 eV for N on Ga (2+), 6.02 eV for N on Mg (2+, spin 1/2), 3.49 eV for interstitial N (+), 3.54 eV for Ga on N (+, spin 1/2), 3.75 eV for Mg on N (+), 4.03 eV for interstitial Ga (+), 6.32 eV for N on Mg (+, spin 1) and 6.67 eV for N on Ga (+, spin 1/2). Where a defect costs more at a greater charge, by these energies it never takes that charge with the Fermi level in the gap. Ga on Mg (+) has 4 N at 1.94 to 2.00 Å, where Mg had 4 N at 2.02 to 2.10 Å.", "n-type limit: 1.42 eV, counted from the conduction-band bottom into the gap. With the Fermi level there, Mg on Ga (−) costs nothing. This is with chemical potentials, counted from the elements at 0 K, of −1.44 eV for Mg, −0.28 eV for Ga, −0.77 eV for P and −1.03 eV for N, in equilibrium with N₂ gas at 1000 K and 1 bar, solid GaN from the Materials Project, solid Mg₂PN₃ from the Materials Project and solid GaP from the Materials Project.", "In that growth, with the Fermi level at the conduction-band bottom, the formation energies, in the order in which the acceptors would pin it, are −1.42 eV for Mg on Ga (−), −0.31 eV for Ga on P (2−), −0.18 eV for the Mg vacancy (2−), −0.22 eV for the Ga vacancy (3−), 1.04 eV for Mg on P (3−), 1.50 eV for the Ga vacancy (2−, spin 1/2), 3.69 eV for N on Ga (4−), 2.77 eV for N on Mg (3−), 2.88 eV for the N vacancy (3−), 2.24 eV for the N vacancy (2−, spin 1/2), 3.38 eV for interstitial N (3−), 3.76 eV for N on Ga (3−, spin 1/2), 2.65 eV for Mg on P (2−, spin 1/2), 6.87 eV for the P vacancy (5−), 5.75 eV for the P vacancy (4−, spin 1/2), 2.98 eV for interstitial N (2−, spin 1/2), 3.22 eV for N on Mg (2−, spin 1/2), 1.65 eV for the N vacancy (−), 1.68 eV for interstitial N (−), 6.72 eV for Ga on N (4−), 6.03 eV for Ga on N (3−, spin 1/2), 2.03 eV for the Mg vacancy (−, spin 1/2), 2.08 eV for Ga on P (−, spin 1/2), 4.67 eV for Ga on N (2−), 4.83 eV for N on Ga (2−), 7.67 eV for Mg on N (3−), 7.72 eV for Mg on N (2−, spin 1/2), 4.76 eV for Ga on N (−, spin 1/2), 5.65 eV for N on Ga (−, spin 1/2), 5.68 eV for N on Mg (−) and 6.62 eV for Mg on N (−). Where a defect costs more at a greater charge, by these energies it never takes that charge with the Fermi level in the gap. For N on Mg (5−) and a lower form of Ga on N (4−) there is only a rough estimate from PBEsol, by which each would pin the Fermi level later. Mg on Ga (−) has 4 N at 2.00 to 2.10 Å, where Ga had 4 N at 1.91 to 2.01 Å.", "HSE06 often falls short in a gap this wide. DD-RSH-CAM, a hybrid whose exact exchange follows the crystal's screening in r²SCAN, puts the band edges 4.9 eV apart, by our DFT code and without spin–orbit coupling. With its edges in place of HSE06's, the same defects would give a p-type limit of 1.94 eV and an n-type limit of 1.64 eV. In our tests on four oxides and nitrides, published n-type limits lay within about 0.2 eV of DD-RSH-CAM's, and three p-type ones between the two hybrids'.", "Interstitial P (4+), N on Mg (4+), N on Ga (4+), Ga on N (6+) and Ga on N (5+) are left out, since each doesn't hold that charge here, and takes electrons from the valence band or from distant atoms. N on Ga (6−), Ga on Mg (−), Ga on P (4−) and Ga on P (3−) are left out, since each doesn't hold that charge here, and gives electrons to the conduction band or to distant atoms. Whether a defect holds a charge was tested only in PBEsol or r²SCAN, so a state that is left out might be held with the Fermi level between r²SCAN's band edge and HSE06's."]}, "run_times": {"this_property": ["Our DFT code, r²SCAN single point (16 atoms, 54 k-points): 19 s on 4 vCPUs (Intel Xeon Platinum 8375C).", "Our DFT code, HSE06 single point with band energies (16 atoms, 36 k-points, bands at 1 k-point): 40 s on 16 vCPUs (AMD EPYC).", "Our DFT code, r²SCAN single point with band energies (16 atoms, 108 k-points, bands at 4 k-points): 10 s on 4 vCPUs (Intel Xeon 6975P-C).", "Our DFT code, r²SCAN DFPT Γ-point phonons, permittivity and Born charges with their ground state (16 atoms, 54 k-points, further k-points of its own for the field's response): 47 s on 16 vCPUs (AMD EPYC).", "pydefect, finite-size charge corrections, 235 runs: 2 to 4 s each on 4 vCPUs, summing to 9.4 min.", "Our DFT code, r²SCAN DFPT permittivity and Born charges with their ground state (16 atoms, 54 k-points, further k-points of its own for the field's response): 17 s on 16 vCPUs (AMD EPYC).", "Our DFT code, RPA@r²SCAN dielectric matrix at one q-point with its ground state (16 atoms, 2 k-points, 733 empty bands, 150 eV screening cutoff): 10 s on 16 vCPUs (AMD EPYC).", "Our DFT code, DD-RSH-CAM single point (16 atoms, 36 k-points): 41 s on 16 vCPUs (AMD EPYC).", "Our DFT code, DD-RSH-CAM's screened stand-in single point with band energies (16 atoms, 36 k-points, bands at 1 k-point): 38 s on 16 vCPUs (Intel Xeon).", "Its runs, timed or not, include those on the perfect crystal, and any on an element, but not those behind its hull of competing phases."]}}